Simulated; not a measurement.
{"formula": "Cr2Co21B6", "space_group": "Fm-3m", "property": "relaxed structure and formation energy", "method": {"name": "r²SCAN", "program": "dft", "known_error": "On magnetic metals in our tests, it missed measured formation enthalpies by 0.08 eV per atom and volumes by 2% on average. Its competing phases and elements may have used one too. Put on one zero, their energies agreed within 0.13 meV per atom in nine of ten, but about one magnetic run in fifty ended in another state."}, "notes": ["A learned potential took the relaxation's first steps, and DFT finished it. No distortion of lower symmetry was looked for, except any that an order of spins or orbitals brings, so the crystal may be unstable against one.", "The hull is built from a list of measured and predicted phases of these elements, in the same method. Most of those were relaxed by a learned potential and then loosely by DFT, which in a few left the potential's cell as it was.", "In our tests the cohesive energies of 22 transition metals missed by 0.4 eV per atom on average, and a compound carries its elements' errors in proportion.", "The states at the Fermi level are averaged over about 0.1 eV.", "A label such as Co1 counts that element's sites, in the structure's order.", "Our list of phases has no other structure of this formula, so none was compared.", "r²SCAN puts the magnetic metals Cr, Fe and Co too low in energy beside many of their compounds, so one that has been made can seem unstable, most of all where that element is among its competing phases. In our tests, the formation energies of CoSb, Co₂P, Zr₂Co, HfCo₂, FeGe, FeSi and Cr₃Si lay about 0.1 to 0.2 eV per atom above measured ones, but those of Pt's alloys with Cr or Fe (CrPt₃, FePt, FePt₃ and Fe₃Pt) lay about as far below.", "r²SCAN can give a metal moments that are too large, or that the real one lacks, and can choose the wrong order."], "values": {"formation_energy_eV_per_atom": -0.077, "energy_above_hull_meV_per_atom": 60, "cohesive_energy_eV_per_atom": 5.02, "band_gap_eV": 0.0, "states_at_fermi_level_per_eV_per_atom": 0.93, "unenhanced_sommerfeld_coefficient_mJ_per_K2_per_mol_of_atoms": 2.2, "density_g_per_cm3": 8.33, "volume_Å3_per_atom": 9.67, "magnetic_order": "ferrimagnetic", "kind_of_order_is_decided_in_this_method": true, "net_moment_μB_per_formula_unit": 23.67, "dimensions_of_bonding": 3, "is_polar": false, "nearest_neighbours_Å": {"Co–B": 2.06, "Co–Co": 2.34, "Cr–Co": 2.36}, "neighbours": {"Cr": "16 Co (4 at 2.36 and 12 at 2.85 Å)", "Co1": "12 Co at 2.51 Å", "Co2": "3 B at 2.06 Å, 1 Cr at 2.36 Å and 9 Co (3 at 2.47 and 6 at 2.57 Å)", "Co3": "2 B at 2.08 Å (153° apart), 10 Co (1 at 2.34, 5 at 2.51 and 4 at 2.57 Å) and 2 Cr at 2.85 Å", "B": "8 Co (4 at 2.06 and 4 at 2.08 Å) [BCo₈ square antiprism]"}, "lowest_mixture_of_other_formulas": [{"formula": "Co", "share_of_atoms": 0.586}, {"formula": "CoB", "space_group": "Pnma", "share_of_atoms": 0.276, "formation_energy_eV_per_atom": -0.287, "structure_is_from": "the Materials Project"}, {"formula": "CrB", "space_group": "I4_1/amd", "share_of_atoms": 0.138, "formation_energy_eV_per_atom": -0.424, "structure_is_from": "the Materials Project"}], "energy_above_that_mixture_meV_per_atom": 60}, "structure": {"cell": {"a": 10.391}, "sites": [["Cr", "8c", 0.25, 0.25, 0.25], ["Co", "4a", 0, 0, 0], ["Co", "32f", 0.3811, 0.3811, 0.3811], ["Co", "48h", 0, 0.1705, 0.1705], ["B", "24e", 0.2758, 0, 0]], "relaxed_in": "r²SCAN", "before_relaxation": {"source": "a calculated one from the Materials Project", "space_group": "Fm-3m", "cell": {"a": 10.388}, "sites": [["Cr", "8c", 0.25, 0.25, 0.25], ["Co", "4a", 0, 0, 0], ["Co", "32f", 0.3795, 0.3795, 0.3795], ["Co", "48h", 0, 0.1694, 0.1694], ["B", "24e", 0.2752, 0, 0]]}}, "notes_on_the_results": {"notes": ["The formation energy is relative to antiferromagnetic bcc Cr, ferromagnetic fcc Co (lower in r²SCAN than its usual form) and α-rhombohedral B.", "The relaxed crystal is itself among the listed phases, one from the Materials Project, and the Materials Project or the COD lists a sample in its space group."]}, "run_times": {"relaxation_and_ground_state": ["The learned potential PET-OMat, first guess at the structure, which DFT may not use (29 atoms): 8 s on 4 vCPUs (AMD EPYC).", "r²SCAN single point, 20 runs (29 atoms): from 12 s (3×3×3 k-mesh, spin-polarised) to 4.4 min (6×6×6 k-mesh, spin-polarised, light settings) on 4 vCPUs, summing to 21 min.", "r²SCAN single point, 5 runs (29 atoms, spin-polarised): from 18 s to 40 s (both of those: 6×6×6 k-mesh, light settings) on 16 vCPUs (AMD EPYC), summing to 2.2 min.", "r²SCAN single point (29 atoms, 7×7×7 k-mesh, spin-polarised): 3 s on one H100 GPU.", "r²SCAN relaxation, 2 runs (29 atoms, 5×5×5 k-mesh, spin-polarised): 15 s (6 steps) and 25 s (7 steps) on 16 vCPUs (AMD EPYC).", "r²SCAN relaxation, 4 runs (29 atoms, 5×5×5 k-mesh, spin-polarised): from 37 s (5 steps) to 2.1 min (6 steps) on 4 vCPUs, summing to 5.6 min.", "r²SCAN single point, with its SCF unconverged, 18 runs (29 atoms, 6×6×6 k-mesh, spin-polarised, light settings): 4.9 to 78 min each on 4 vCPUs, summing to 8.4 h.", "r²SCAN single point, with its SCF unconverged, 16 runs (spin-polarised, light settings): from 3.1 min (58 atoms, 108 k-points) to 22 min (29 atoms, 6×6×6 k-mesh) on 16 vCPUs, summing to 2.4 h.", "r²SCAN single point, 16 runs (29 atoms, 6×6×6 k-mesh, spin-polarised, light settings): 46 s to 14 min each on 16 vCPUs, summing to 53 min.", "r²SCAN single point, 24 runs (29 atoms, 6×6×6 k-mesh, spin-polarised, light settings): 1.7 to 13 min each on 32 vCPUs (AMD EPYC), summing to 1.8 h.", "r²SCAN single point, 19 runs (spin-polarised, light settings): from 80 s to 4.7 min (both of those: 29 atoms, 6×6×6 k-mesh) on one H100 GPU, summing to 47 min.", "r²SCAN single point, 9 runs (29 atoms, 6×6×6 k-mesh, spin-polarised, light settings): 4.3 to 99 min each on 4 vCPUs, summing to 3.9 h.", "r²SCAN single point with band energies (29 atoms, 7×7×7 k-mesh, bands at 47 k-points, spin-polarised): 56 s on 16 vCPUs (Intel Xeon).", "Together these used 162 vCPU-hours and 47 min of an H100."]}}